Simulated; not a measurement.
{"step": "Al(C2H5)3* → Al(C2H5)2* + C2H5*", "covered_by": "Co*, 16 in the cell, or 17.6 a nm²", "face": "CoAl(110)", "about": "Part of a network of reactions for the thermal atomic layer deposition of CoAl on itself. The slab was cut from the crystal at rev-vdW-DF2's lattice (a = 2.839 Å), and is 6.2 Å thick, with its lowest 50% of atoms held and Al and Co outermost. It's the face that NiAl and RhAl have lowest in rev-vdW-DF2, and its surface energy is 5% above that of CoAl's own lowest, (210), at the middle of the film's range of chemical potentials. In rev-vdW-DF2's tests of this slab with Cl, CO and an adatom, a finer k-mesh than the energies' moved an energy of adsorption by up to 0.02 eV (0.8%), a wider cell (where the site was the same) by 0.006 eV (0.3%), and more held layers by 0.04 eV (1.9%), where the percentages are of those energies' mean size. The clean slab has no moment in rev-vdW-DF2, but r²SCAN+rVV10 has a magnetic state that is 41 meV an atom lower, which isn't used.", "method": "Plane-wave PAW DFT in our DFT code. rev-vdW-DF2 made the structures and vibrations, from starts that learned potentials proposed, and r²SCAN+rVV10, optB88-vdW and RPBE are single points on those structures. optB88-vdW is close kin to rev-vdW-DF2, so their agreement shows little. RPBE has no dispersion, so it binds large fragments too weakly, to the slab and to each other. A star marks what is adsorbed. Energies are electronic, with no zero-point energy unless they say so. PET-MAD ran with D3 dispersion. The slab is Al32Co32, with its lowest 32 atoms held, in a cell of 0.91 nm² by 25 Å, with a dipole correction. Its k-mesh is 2×2 shifted for structures and 3×3 shifted for energies, which are extrapolated from a Gaussian smearing of 0.2 eV. Each energy had a search for lower electronic states. rev-vdW-DF2's also tested for a magnet, and the other methods have spin only where it found one. In a bond or a structure the slab's atoms are marked (s) and the layer's (l), and z is from the slab's highest atom under the layer alone. Atoms count as bonded within 1.22 times the sum of their covalent radii plus 0.1 Å, and hollows of different stacking aren't told apart. Wavenumbers are with the slab held still, so by the reduced mass the stretch of a bond to one of its atoms is too low, by up to about half where that atom is much the lighter. The layer is held still too, so the stretch of a heavy atom's bond to one of its light atoms can be several times too low. The layer serves as the surface. Its atoms stay near their places in the lowest arrangement found in which all touch the slab, and none of the slab's moves by over about 1.8 Å. Each energy is taken against that layer alone. Whatever the equation names is added to the whole layer. Whether such a layer would form, or last at a process's temperature, isn't tested here. Each reactant and product is at its lowest found, in a cell of its own with the whole layer.", "the_layer_alone_in_rev-vdW-DF2": {"copies_by_their_bonds": {"Co to 2 Al and 2 Co": 16}, "contacts_of_bonding_length_between_copies": {"Co–Co": 32}}, "search": "The learned potential PET-MAD began 18 scans and 40 guesses with the bonds half made, and refined the lowest. Another search began from a low pose of Al(C2H5)3* that DFT had relaxed, and DFT also tried pulling that apart. DFT tried only the lowest few paths, and a lower one may exist. Moves between sites are taken to be faster than the step.", "known_errors": ["Against 15 barriers of small molecules on Ru, Rh, Ir and NiAl, derived from measurements (three are those of functionals that match molecular beams, one of them RPBE), the mean absolute error was 0.41 eV (46% of the mean size) in rev-vdW-DF2, 0.50 (55%) in r²SCAN+rVV10, 0.35 (39%) in optB88-vdW and 0.16 (18%) in RPBE. On average rev-vdW-DF2 put the 7 from the gas 0.56 eV (77%) too low, the 5 splittings on the surface 0.29 eV (31%) too low and the 3 recombinations 0.28 eV (22%) too high. In rev-vdW-DF2, 29 differences between them of over 0.2 eV (0.87 on average) were 58% off, and 86% had the right sign. So rev-vdW-DF2 missed our pass mark (0.2 eV and 25%, with differences under 50% off and 85% right in sign). RPBE met it. Trends between faces are barely tested. No measured case had a halogen, a precursor or a large ligand, or was on Mo or a silicide.", "In all 26 whole reactions that were checked against tabulated enthalpies (of metal halides, carbonyls and RuO₄), all four methods put the way from the gaseous precursor to the film too far uphill, by a mean 1.6 to 1.9 eV a molecule (47% to 57% of the mean size). Their spread doesn't show this error, and how it's shared among the steps is unknown.", "That check is of clean faces. Among spectators only two values were checked, water's binding among O on Ru and CO's barrier to burning among O on Rh (with 0.44 of a layer, against the measured 0.5), and the mean absolute error was 0.18 eV (20% of the mean size) in rev-vdW-DF2, 0.33 (37%) in r²SCAN+rVV10, 0.18 (21%) in optB88-vdW and 0.27 (30%) in RPBE. These are too few for a pass.", "A lower arrangement may exist. A fragment that is no step's reactant has seldom had such a start.", "Of 161 random states and tops on covered faces, a search twice as long from another seed found one lower by over 0.1 eV for 29 (18%), by 1.12 eV at most, and only a higher one for 25. It found one for 1 of the 2 that had none.", "In 14 random cases with no spin in the narrower cells, VASP's r²SCAN+rVV10 gave the saddles' heights over their two ends within 0.008 eV of this program's on average (1.0% of their mean size), and 0.04 eV at worst."], "outcome": "The top is a saddle that was converged on DFT's forces, with a negative curvature along its mode. DFT relaxations from its two sides gave the structures before and after it. Those could stop at 0.05 eV/Å, so either may be a shelf and no true minimum. The saddle's mode hardly changes the reacting Al–C distance, so it's mainly another motion, such as a turn, a slide or an approach to the slab.", "top_above_the_reactants_eV": {"covered": {"rev-vdW-DF2": 0.02, "r²SCAN+rVV10": 0.01, "optB88-vdW": 0.02, "RPBE": 0.06, "range": "0.05 eV, of values near zero (0.01 eV without RPBE)"}}, "top_above_the_free_molecule_eV": {"covered": {"rev-vdW-DF2": -2.02, "optB88-vdW": -1.99, "RPBE": -0.09, "signs": "agree"}}, "rates": {"about": "By transition-state theory, at kT/h over the highest in free energy of the top and the two sides, with no tunnelling, diffusion or count of equivalent paths. Where two fragments meet, a constant is per site, and is to be multiplied by both coverages. The adsorbate's atoms vibrate harmonically on a rigid slab, with imaginary modes and those under 50 cm⁻¹ raised to that, which understates the entropy of what is loosely bound. They leave out the layer's own vibrations and the entropy of its arrangements. The products apart have no energy here, so no rise to them is counted.", "°C": [200, 300, 400], "forward": {"rev-vdW-DF2_zero_point_change_to_the_top_eV": -0.02, "rev-vdW-DF2_prefactor_over_the_top_at_300_°C_per_s": "4.3e+12", "log10_rate_constant_per_s": {"rev-vdW-DF2": [12.6, 12.6, 12.6], "r²SCAN+rVV10": [12.7, 12.7, 12.7], "optB88-vdW": [12.5, 12.6, 12.6], "RPBE": [12.2, 12.3, 12.4], "range": [0.5, 0.4, 0.3], "range_without_RPBE": [0.2, 0.1, 0.1]}}, "from_the_gas": {"about": "Of an ideal gas that is trapped at every collision, and then either leaves or takes this step, on 15 sites a nm².", "collisions_per_site_and_s_at_10_Pa": [7600.0, 6900.0, 6300.0], "log10_chance_per_collision": {"rev-vdW-DF2": [0.0, 0.0, 0.0], "r²SCAN+rVV10": [0.0, 0.0, 0.0], "optB88-vdW": [0.0, 0.0, 0.0], "RPBE": [-5.4, -5.5, -5.6], "range": [5.4, 5.5, 5.6], "range_without_RPBE": [0.0, 0.0, 0.0]}}}, "in_rev-vdW-DF2": {"apart": {"Al(C2H5)3*": "Al to 3 Co; C to 1 Co (×2)"}, "along_the_path": {"before": {"eV_against_the_top_on_the_structures_mesh": -0.02, "parting_Al1–C9_Å": 2.08, "bonded": "Al to 3 Co; C to 1 Co (×2)"}, "top": {"eV_against_the_top_on_the_structures_mesh": 0.0, "parting_Al1–C9_Å": 2.16, "bonded": "Al to 3 Co; C to 1 Co (×2)"}, "after": {"eV_against_the_top_on_the_structures_mesh": -0.28, "parting_Al1–C9_Å": 3.3, "bonded": "Al to 4 Co; C to 1 Co; C to 2 Co; H to 1 Co"}}, "at_the_top": {"bonds_to_the_slab_Å": {"Al1–Co(l)": [2.43, 2.45, 2.48], "C2–Co(l)": [2.12], "C9–Co(l)": [2.26]}, "own_bonds_Å": {"Al1–C2": 2.23, "C2–C5": 1.53, "Al1–C9": 2.16, "C9–C12": 1.53, "Al1–C16": 1.99, "C16–C19": 1.53}, "bader_charge_e": 0.27, "bader_charges_e": {"Al1": 2.06, "C2": -0.45, "C5": 0.02, "C9": -0.58, "C12": 0.02, "C16": -0.63, "C19": 0.03}, "work_function_eV": {"the_layer_alone": 5.24, "with_it": 4.36}, "moment_of_the_cell_μB": {"the_layer_alone": 33.8, "with_it": 32.61}, "wavenumbers_cm-1": "83i 52 69 77 81 89 114 128 140 152 175 203 221 230 259 268 280 294 327 381 418 523 582 601 852 865 899 930 934 948 979 984 987 1131 1154 1161 1182 1197 1213 1316 1352 1354 1360 1376 1386 1392 1414 1430 1431 1434 1447 2690 2761 2776 2840 2864 2875 2886 2896 2916 2938 2941 2950 2961 2977 3002", "structure_Å": "Al1 0.00 0.00 3.92; C2 0.84 2.05 4.18; H3 1.06 1.34 5.02; H4 1.85 2.48 4.04; C5 -0.11 3.11 4.73; H6 -1.14 2.75 4.84; H7 0.23 3.50 5.71; H8 -0.16 4.01 4.07; C9 1.67 -1.30 4.32; H10 0.96 -1.73 5.06; H11 2.02 -2.25 3.83; C12 2.88 -0.69 5.04; H13 3.44 -1.45 5.61; H14 3.59 -0.24 4.33; H15 2.60 0.11 5.75; C16 -1.27 -0.16 5.44; H17 -2.02 0.65 5.35; H18 -0.70 0.06 6.37; C19 -1.98 -1.51 5.57; H20 -2.61 -1.71 4.68; H21 -2.64 -1.55 6.45; H22 -1.28 -2.35 5.65; Co(l) 0.59 1.55 2.14; Co(l) -1.12 -0.91 1.90; Co(l) 1.39 -0.90 2.11"}}, "notes": ["On the clean face's lowest proposed path DFT found no saddle, as it only falls towards the products, so there is no top to compare."], "doubts": ["Some of these results are doubtful; see the notes after them."], "notes_on_the_results": {"doubts": ["Al(C2H5)3* has a moment, but r²SCAN+rVV10 would make the whole slab a magnet. So that method ran without spin, and its energy includes rev-vdW-DF2's change with spin, of -4.74 eV.", "Al(C2H5)3* has a moment in RPBE that differs from rev-vdW-DF2's by over 2 μB, so that energy may include the slab's own magnetism.", "In rev-vdW-DF2 5 of 6 starts of Al(C2H5)3* didn't stay as they were. The lowest of those became Al(C2H5)* + 2 C2H5*, 0.29 eV below the given state, which may be short-lived.", "On PET-MAD 75 of 112 starts of Al(C2H5)3* broke up, so it may split as it lands. Its state is only the lowest that stayed whole.", "The top has a moment, but r²SCAN+rVV10 would make the whole slab a magnet. So that method ran without spin, and its energy includes rev-vdW-DF2's change with spin, of -4.66 eV.", "The top has a moment in RPBE that differs from rev-vdW-DF2's by over 2 μB, so that energy may include the slab's own magnetism.", "The layer alone has a moment, but r²SCAN+rVV10 would make the whole slab a magnet. So that method ran without spin, and its energy includes rev-vdW-DF2's change with spin, of -5.00 eV.", "The layer alone has a moment in RPBE that differs from rev-vdW-DF2's by over 2 μB, so that energy may include the slab's own magnetism."]}, "run_times": ["a search for a fragment's layers with the learned potential PET-MAD (85 atoms): 2,120 s on 16 vCPUs (AMD EPYC).", "anneals by molecular dynamics, and relaxations with a learned potential, and not DFT (80 atoms): 112 s on one shared H100.", "relaxations with a learned potential, and not DFT (80 atoms): 1 s on one shared H100.", "rev-vdW-DF2 relaxation of a slab in our DFT code, 4 runs (80 atoms): 163 to 210 s each on 16 vCPUs (AMD EPYC).", "rev-vdW-DF2 single point on a slab in our DFT code, with a search for lower electronic states, 5 runs (80 to 102 atoms): 33 to 337 s each on 16 vCPUs (AMD EPYC).", "a search for a fragment's poses with the learned potential PET-MAD (102 atoms): 3,389 s on 16 vCPUs (Intel Xeon).", "a search for a step's saddles with the learned potential PET-MAD, 2 runs (102 atoms): 1,172 to 1,889 s each on 16 vCPUs (AMD EPYC).", "rev-vdW-DF2 search for a saddle and its ends in our DFT code, with the learned potential PET-MAD choosing the steps, 4 runs (102 atoms): 1,015 to 10,201 s each on 16 vCPUs (AMD EPYC, Intel Xeon).", "r²SCAN+rVV10 single point on a slab in our DFT code, with a search for lower electronic states, 2 runs (80 to 102 atoms): 115 to 191 s each on 16 vCPUs (AMD EPYC, Intel Xeon).", "optB88-vdW single point on a slab in our DFT code, with a search for lower electronic states (80 atoms): 712 s on 16 vCPUs (Intel Xeon).", "RPBE single point on a slab in our DFT code, with a search for lower electronic states (80 atoms): 169 s on 16 vCPUs (AMD EPYC).", "rev-vdW-DF2 relaxation of a held top in our DFT code, with the learned potential PET-MAD choosing the steps, 3 runs (102 atoms): 309 to 501 s each on 16 vCPUs (AMD EPYC, Intel Xeon).", "rev-vdW-DF2 single point on a slab in our DFT code, with a search for lower electronic states (102 atoms): 225 s on 32 vCPUs (Intel Xeon).", "optB88-vdW single point on a slab in our DFT code, with a search for lower electronic states (102 atoms): 128 s on 32 vCPUs (AMD EPYC).", "RPBE single point on a slab in our DFT code, with a search for lower electronic states (102 atoms): 104 s on 32 vCPUs (AMD EPYC).", "rev-vdW-DF2 force constants of an adsorbate by finite differences in our DFT code, 4 runs (102 atoms): 700 to 1,199 s each on 16 vCPUs (AMD EPYC, Intel Xeon)."]}